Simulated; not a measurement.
{"formula": "Rb2SeS3", "space_group": "C2/c", "property": "relaxed structure and formation energy", "method": {"name": "r²SCAN+rVV10", "program": "dft"}, "notes": ["A learned potential took the relaxation's first steps, and DFT finished it. No distortion of lower symmetry was looked for, except any that an order of spins or orbitals brings, so the crystal may be unstable against one.", "The hull is built from a list of measured and predicted phases of these elements, in the same method. Most of those were relaxed by a learned potential and then loosely by DFT, which in a few left the potential's cell as it was.", "A label such as S1 counts that element's sites, in the structure's order.", "The formation energy is relative to bcc Rb, trigonal Se and orthorhombic S₈.", "Our list of phases has no other structure of this formula, so none was compared.", "The gap in r²SCAN+rVV10 is typically 20 to 30% too narrow, by our tests."], "values": {"formation_energy_eV_per_atom": -0.781, "energy_above_hull_meV_per_atom": 54, "cohesive_energy_eV_per_atom": 3.05, "band_gap_eV": 1.19, "gap_is_direct": false, "least_direct_gap_eV": 1.4, "density_g_per_cm3": 3.41, "volume_Å3_per_atom": 28.1, "magnetic_order": "none", "dimensions_of_bonding": 3, "is_polar": false, "nearest_neighbours_Å": {"S–S": 2.07, "Se–S": 2.2, "Rb–S": 3.28}, "neighbours": {"Rb": "8 S at 3.28 to 3.67 Å and 2 Se at 3.47 and 3.55 Å [1 more Se at 4.22 Å]", "Se": "3 S (1 at 2.20 and 2 at 2.64 Å) and 4 Rb (2 at 3.47 and 2 at 3.55 Å)", "S1": "1 Se at 2.20 Å and 6 Rb (2 at 3.44, 2 at 3.45 and 2 at 3.67 Å)", "S2": "1 S at 2.07 Å, 1 Se at 2.64 Å (S–S–Se 104°) and 5 Rb at 3.28 to 3.59 Å"}, "shortest_distances_of_other_pairs_Å": {"Rb–Rb": 3.87}, "lowest_mixture_of_other_formulas": [{"formula": "Rb2S5", "space_group": "P2_12_12_1", "share_of_atoms": 0.583, "formation_energy_eV_per_atom": -0.74, "structure_is_from": "the Materials Project"}, {"formula": "Rb2Se3", "space_group": "Cmc2_1", "share_of_atoms": 0.278, "formation_energy_eV_per_atom": -0.967, "structure_is_from": "the Materials Project"}, {"formula": "Rb2S3", "space_group": "Cmc2_1", "share_of_atoms": 0.139, "formation_energy_eV_per_atom": -0.976, "structure_is_from": "the Materials Project"}], "energy_above_that_mixture_meV_per_atom": 54}, "structure": {"cell": {"a": 11.374, "b": 6.278, "c": 10.906, "beta": 119.99}, "sites": [["Rb", "8f", 0.166, 0.157, 0.1141], ["Se", "4e", 0, 0.4533, 0.25], ["S", "4e", 0, 0.8032, 0.25], ["S", "8f", 0.176, 0.3306, 0.5106]], "relaxed_in": "r²SCAN+rVV10", "before_relaxation": {"source": "a calculated one from the Alexandria database", "space_group": "C2/c", "cell": {"a": 11.909, "b": 6.532, "c": 11.205, "beta": 121.18}, "sites": [["Rb", "8f", 0.1689, 0.162, 0.1113], ["Se", "4e", 0, 0.4373, 0.25], ["S", "4e", 0, 0.777, 0.25], ["S", "8f", 0.1757, 0.3217, 0.5071]]}}, "notes_on_the_results": {"notes": ["No moments survive from a start with parallel spins.", "The band gap is indirect, from the zone-boundary point k = (0.5, 0.5, 0) to Γ. The least direct gap lies at a point near k = (0.65, 0.18, −0.61). Here k is in the reciprocal axes of the conventional cell."], "on_the_method": {"known_error": "On compounds with a large volume per atom in our tests, it missed measured formation enthalpies by 0.06 eV per atom and volumes by 1.7% on average. Its competing phases and elements may have used any of our builds. Put on one zero, their energies agreed within 0.13 meV per atom in nine of ten, but about one magnetic run in fifty ended in another state."}}, "run_times": {"relaxation_and_ground_state": ["The learned potential PET-MAD, first guess at the structure, which DFT may not use (12 atoms): 11 s on 4 vCPUs (Intel Xeon).", "r²SCAN+rVV10 single point (12 atoms, 24 k-points, spin-polarised): 21 s on 4 vCPUs (Intel Xeon).", "r²SCAN+rVV10 single point (12 atoms, 120 k-points): 7 s on 16 vCPUs (Intel Xeon).", "r²SCAN+rVV10 relaxation (12 atoms, 24 k-points, 7 steps): 10 s on 16 vCPUs (Intel Xeon).", "r²SCAN+rVV10 single point with band energies, 2 runs (12 atoms, 30 k-points): 5 s (bands at 42 k-points) and 8 s (bands at 89 k-points) on 16 vCPUs.", "r²SCAN+rVV10 single point with band energies (12 atoms, 30 k-points, bands at 15 k-points): 14 s on 4 vCPUs (Intel Xeon).", "Together these used 11 vCPU-minutes."]}}